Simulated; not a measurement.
{"formula": "Ba3Pt4In4", "space_group": "Immm", "property": "surface energy and work function", "of": {"face": "(1 0 0)", "termination": "Ba3Pt4In4, with Ba3Pt4In4 at 2.20 Å beneath it as cut"}, "method": {"name": "r²SCAN on a slab", "program": "dft", "known_error": "In our r²SCAN tests, work functions were 0.2 eV too low on average and up to 0.7 (37 faces of 16 crystals), and five elements' mean surface energies within 21% of measurement; compounds' are untested."}, "notes": ["The surface stress is rough: in our test on one face of a metal, it went from 0.8 to 1.9 N/m with the mesh and the thickness.", "The cut breaks 12.6 Ba–Pt (3.15 to 3.37 Å), 6.3 Ba–In (3.50 Å), 6.3 Pt–In (2.82 Å) and 3.2 In–In (3.26 Å) bonds per nm², for the two new faces together.", "The slab is bare and stoichiometric. A learned potential (PET-OMat) chose its cut and starting positions, from which r²SCAN relaxed it. A reconstruction may have been missed, and no other thickness was tried.", "The values leave out spin–orbit coupling."], "structure": {"cell": {"a": 4.406, "b": 8.269, "c": 15.303}, "sites": [["Ba", "2a", 0, 0, 0], ["Ba", "4j", 0.5, 0, 0.3872], ["Pt", "4h", 0, 0.227, 0.5], ["Pt", "4i", 0, 0, 0.2234], ["In", "8l", 0, 0.3058, 0.3226]], "relaxed_in": "r²SCAN", "starting_structure": "a calculated one from the Open Quantum Materials Database", "slab": {"atoms": 55, "thickness_A": 11.0, "surface_cell": {"a": 8.27, "b": 15.3, "gamma": 90.0}}}, "values": {"surface_energy_J_per_m2": 0.9, "work_function_eV": 3.14, "tensile_surface_stress_averaged_over_directions_N_per_m": 0.8, "outer_atoms_move_out_from_slab_middle_A": {"Ba": {"least": -0.15, "greatest": 0.01}, "Pt": {"least": -0.24, "greatest": -0.01}, "In": 0.02}}, "ground_state": {"method": "r²SCAN", "program": "dft", "energy_above_hull_meV_per_atom": 0, "magnetic_order": "none"}, "notes_on_the_results": {"notes": ["Relaxing forms new Pt–Pt bonds of 2.62 Å."]}, "run_times": {"this_property": ["The learned potential PET-OMat, first guess at the structure, which DFT may not use (11 atoms): 8 s on 4 vCPUs (AMD EPYC).", "The learned potential PET-OMat, screening and relaxations of candidate slabs, 3 runs (at most 112 atoms): from 35 s (1 face) to 7.4 min (13 faces) on 16 vCPUs (AMD EPYC), summing to 8.7 min.", "r²SCAN relaxation in a fixed cell, 4 runs (cell with vacuum): from 63 s (22 atoms, 45 k-points, 5 steps) to 2.6 min (44 atoms, 27 k-points, 6 steps) on 16 vCPUs (Intel Xeon), summing to 6.8 min.", "r²SCAN single point, 8 runs: from 35 s (22 atoms, 91 k-points, cell with vacuum) to 2.8 min (22 atoms, 468 k-points) on 16 vCPUs (Intel Xeon), summing to 13 min.", "Together these used 7.6 vCPU-hours.", "These runs were for 4 cuts of its faces together."]}}